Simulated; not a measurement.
{"formula": "YZn6Ga2", "space_group": "P4/mmm", "property": "Bader charges", "method": {"name": "r²SCAN, with Bader's analysis of the density", "program": "our DFT code", "known_error": "In our tests on over 100 crystals, our DFT code's and VASP's mean charges of an element differed by 0.01 e in the median, and by about 0.3 e at most, in perchlorates, where our DFT code's match a calculation with all the electrons."}, "notes": ["Sites are numbered by element in the order of the structure's list, and are given only where an element's atoms differ by 0.05 e or more.", "A Bader charge is not an oxidation state: in a salt it's usually smaller, and in an alloy it also counts how the atoms share the space.", "Our own script averages the atoms' charges, and gives any maximum of the density on a bond between two like atoms of a non-metal or metalloid to those atoms.", "Electrons between the atoms, as in an electride, count as an atom's unless the density has a maximum there."], "structure": {"cell": {"a": 4.023, "c": 9.059}, "sites": [["Y", "1a", 0, 0, 0], ["Zn", "1b", 0, 0, 0.5], ["Zn", "1d", 0.5, 0.5, 0.5], ["Zn", "4i", 0, 0.5, 0.3019], ["Ga", "2h", 0.5, 0.5, 0.1349]], "relaxed_in": "r²SCAN", "starting_structure": "a calculated one from the Alexandria database"}, "values": {"mean_charges_e": {"Y": 1.63, "Zn": -0.05, "Ga": -0.67}, "charges_of_unlike_sites_e": {"Zn1": -0.08, "Zn2": 0.03, "Zn3": -0.06}, "mean_basin_volumes_Å3": {"Y": 16.5, "Zn": 15.1, "Ga": 19.7}}, "ground_state": {"method": "r²SCAN", "program": "our DFT code", "energy_above_hull_meV_per_atom": 48, "magnetic_order": "none"}, "run_times": {"this_property": ["Our DFT code, r²SCAN single point with Bader charges (9 atoms, 576 k-points): 29 s on 4 vCPUs (AMD EPYC)."]}}